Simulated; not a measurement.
{"formula": "Rb3Tl3PuBr8", "space_group": "R-3m", "property": "refractive index and optical absorption", "method": {"name": "r²SCAN+rVV10 by independent particles, moved to HSE06's gap, without excitons, local fields, phonons or spin–orbit coupling", "program": "dft", "known_error": "In our test on PbTe, whose gap spin–orbit coupling nearly closes, this method falsely made it a solar cell of 28% efficiency."}, "notes": ["Spin–orbit coupling, which is left out, splits a partly filled f shell, and may change the gap and this spectrum markedly.", "The onsets share the error of HSE06's gap. We have no test on such magnets, and in our tests on four magnetic dioxides of actinides HSE06 missed the measured gap by 0.3 eV on average.", "Coordinates of k are in the reciprocal axes of the conventional cell.", "The remaining notes are on the crystal's structure and ground state.", "A partly filled 5f shell has several states in r²SCAN, and a calculation can end in one that is up to 0.1 eV per atom above the lowest, with another gap and another ranking of the magnetic orders.", "r²SCAN puts the filled 5f levels of plutonium too high and the empty ones too low, so the real gap may be much wider than r²SCAN's, as it was by 1.5 to 2 eV in our tests of three dioxides.", "r²SCAN+rVV10 can choose the wrong magnetic order, or give one to a crystal that really has none."], "caution": "The crystal's structure or ground state is in some doubt; see the notes after the results.", "values": {"refractive_index_at_long_wavelengths": 1.9, "electronic_permittivity": 3.62, "refractive_index_at_589_nm": 1.86, "refractive_index_at_589_nm_by_polarisation": {"across c": 1.83, "along c": 1.92}, "birefringence_at_long_wavelengths": 0.104, "birefringence_at_589_nm": 0.12, "abbe_number": null, "onset_of_direct_absorption_at_1_per_μm_eV": 1.2, "onset_above_band_gap_eV": 0.12, "onset_of_direct_absorption_at_10_per_μm_eV": 5.32, "direct_absorption_at_589_nm_per_μm": 2.4, "efficiency_of_an_ideal_solar_cell_0.5_μm_thick_by_direct_absorption_percent": 27.7}, "structure": {"cell": {"a": 9.344, "c": 23.826}, "sites": [["Rb", "9d", 0.5, 0, 0.5], ["Tl", "9e", 0.5, 0, 0], ["Pu", "3a", 0, 0, 0], ["Br", "6c", 0, 0, 0.2519], ["Br", "18h", 0.1515, 0.8485, 0.0737]], "relaxed_in": "r²SCAN+rVV10", "starting_structure": "a calculated one from the Alexandria database"}, "ground_state": {"method": "r²SCAN+rVV10", "program": "dft", "energy_above_hull_meV_per_atom": 97, "magnetic_order": "ferromagnetic", "kind_of_order_is_decided_in_this_method": false}, "notes_on_the_results": {"notes": ["Spin–orbit coupling may take much of r²SCAN+rVV10's gap, so this spectrum, which lacks it, may be far from the real one.", "Every transition is moved up by 0.93 eV, which makes the least direct gap 1.10 eV, as in HSE06. The band gap in HSE06 is 1.08 eV, and without a phonon or the flip of a spin nothing is absorbed between the two.", "The transition across r²SCAN+rVV10's least direct gap, at the zone-boundary point k = (0, 0, 1.5), is forbidden or nearly so: its Kane energy 2|p|²/m is under 0.01 eV. No transition at that point up to 3.0 eV higher has a mean Kane energy of 1 eV.", "The polarisations' onsets lie close together: their spread, from where one reaches 1 per μm to where all do, is 0.08 eV.", "Up to 8 eV, the mean ε₂, smoothed by 0.1 eV, has peaks of 0.95 at 1.5 eV, 0.74 at 2.3 eV, 0.57 at 3.0 eV and 6.5 at 6.8 eV.", "Light of 589 nm lies above the direct gap, so the index there is the real part of a complex one, which we haven't tested and which can change fast with the wavelength. The mean index doesn't rise from 656 nm to 486, where it is 1.80 and 1.76, so it has no Abbe number.", "The mean indices, the absorption, its onsets and the efficiency are from n and k averaged over the three principal polarisations, whose permittivities are the eigenvalues of the complex tensor. The electronic permittivity is the mean of those eigenvalues in the static limit, and so needn't be the mean index squared. At 589 nm the three polarisations have indices of 1.80, 1.86 and 1.92, and coefficients 4πk/λ of 3.1, 2.8 and 1.3 per μm. The calculated state has less symmetry than the space group, so the principal polarisations aren't those that the space group singles out, and this spectrum is that of one domain. A figure across c is from ε averaged over that plane. Where the polarisations differ much, a real film or powder can be far from their mean, depending on its grains' size and orientation.", "Sunlight (AM1.5G) offers 44.7 mA/cm² above the band gap of 1.08 eV, of which a film 500 nm thick on a mirror, with no reflection at its front, absorbs 38.6. With only the radiative loss of a perfect absorber with that gap, a film's efficiency would be 27.7%. That is as uncertain as the absorption near the edge.", "The shift exceeds the gap that it corrects, so the strength of the absorption near the edge is uncertain. Where that absorption is strong, the index is uncertain too, even at long wavelengths. A first run for the spectrum, which isn't listed, settled in another electronic state. It was repeated from the ground state's saved density, and its time includes finding that density again. That density is from an SCF without the optical output, with a smearing of 0.05 eV, starting moments of up to 5.51 μB (the ground state's reach 5.51) and the setting mixing: {negative_modes: turned}. The listed iterations are the optical run's alone. In a magnet one shift for all transitions is crude, and those within an ion's own shell, which colour many such crystals, are missing. Its magnetic order, with its orbitals, has less symmetry than the given structure, and so adds to any difference between polarisations. Domains, or warmth, would average that part out. With Tl and Pu, spin–orbit coupling could lower the edge by anything from almost nothing to about 1.2 eV, and no value from this spectrum is corrected for that. If p, d or f levels of Tl and Pu form a band edge, spin–orbit coupling mixes them, which can brighten a weak or forbidden transition, though not one that parity forbids. r²SCAN+rVV10 misplaces the f levels of Pu, so the transitions from or to them are unreliable.", "The order of its orbitals, or a slight distortion, splits polarisations that the given structure makes alike, so the spread of the onsets is unsure, and the birefringence may owe something to that order.", "The remaining notes are on the crystal's structure and ground state.", "The ground state's moments on plutonium are the spins alone, without the orbital moments that spin–orbit coupling brings. The real moments on plutonium, and their order, may be quite different, or they may vanish.", "A distortion to a lower symmetry strains the crystal by up to 0.6%, which is averaged out in the structure that is given."]}, "run_times": {"this_property": ["HSE06 single point with band energies, 2 runs (15 atoms, 16 k-points, bands at 3 k-points, spin-polarised): 4.2 to 5.5 min each on 32 vCPUs (Intel Xeon).", "PBEsol+U single point, 2 runs (15 atoms, 6 k-points, spin-polarised): 26 to 48 s each on 4 vCPUs (Intel Xeon).", "PBEsol+U search for the lowest filling of the orbitals (15 atoms, 6 k-points, spin-polarised, light settings): 96 s on 4 vCPUs (Intel Xeon).", "r²SCAN+rVV10 single point with independent-particle optics, 2 runs (15 atoms, 4×4×4 k-mesh, spin-polarised): 3.5 min (1 k-point for the optics, 33 empty bands) and 30 min (112 empty bands, k·p interpolation between the k-points) on 16 vCPUs (Intel Xeon).", "Together these used 14 vCPU-hours."]}}